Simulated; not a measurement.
{"formula": "Ag2PdO2", "space_group": "Immm", "property": "relaxed structure and ground state", "method": {"name": "vdW-DF2", "program": "VASP 6.6.1", "in_general": "The crystal is relaxed with density functional theory in VASP, a plane-wave PAW code, using vdW-DF2, a nonlocal van der Waals functional, with spin. DFT starts from a learned potential's guess (PET-MAD or PET-OMat) where that lies near the starting structure, and from the starting structure too where the guess goes far. A few collinear magnetic orders are tried wherever a moment survives, and the relaxation keeps the starting symmetry unless such an order lowers it. All this is at 0 K, for perfectly ordered crystals, without zero-point energy, spin–orbit coupling or a Hubbard U. VASP gives the energies, forces and stresses, and our own optimiser moves the atoms and the cell, with the stress corrected for the finite cutoff."}, "values": {"volume_Å3_per_atom": 15.6, "density_g_per_cm3": 7.54, "formation_energy_eV_per_atom": -0.412, "band_gap_eV": 0.0, "magnetic_order": "none"}, "structure": {"cell": {"a": 3.15, "b": 4.684, "c": 10.572}, "sites": [["Ag", "4i", 0, 0, 0.3552], ["Pd", "2a", 0, 0, 0], ["O", "4j", 0.5, 0, 0.1335]], "relaxed_in": "vdW-DF2", "starting_structure": "a measured one from the Crystallography Open Database", "before_relaxation": {"space_group": "Immm", "cell": {"a": 3.008, "b": 4.555, "c": 9.898}, "sites": [["Ag", "4i", 0, 0, 0.3576], ["Pd", "2a", 0, 0, 0], ["O", "4j", 0.5, 0, 0.1373]]}}, "measured": ["Measured at an unlisted temperature: a = 3.008 Å, b = 4.555 Å and c = 9.898 Å (Schreyer and Jansen, Solid State Sciences, 2001; COD 1509691). The relaxed volume is 15.0% larger. In the measured cell, the relaxed fractional coordinates put every atom within 0.04 Å of its measured place."], "notes_on_the_results": {"notes": ["Relaxed Ag₂PdO₂: space group Immm, 5 atoms in the primitive cell, 15.60 Å³ per atom, 7.54 g/cm³", "Neighbours: Ag has 4 O (2 at 2.35 and 2 at 2.82 Å, the nearest two 174° apart) and 3 Ag (1 at 3.06 and 2 at 3.15 Å) [AgO₄, with angles of 68, 92 and 174°]. Pd has 4 O at 2.11 Å [PdO₄ square, angles 84 to 96°]. O has 2 Pd at 2.11 Å (96° apart) and 4 Ag (2 at 2.35 and 2 at 2.82 Å). The shortest Pd–Pd distance is 3.15 Å and Ag–Pd 3.21 Å.", "The strongest bonds, judged by their lengths, form layers, but the longer bonds between those, of which the shortest is Ag–O at 2.82 Å, add up to enough for the network to count as three-dimensional. They wouldn't if all were about 0.1 Å longer, so calling it three-dimensional says little about how firmly the layers hold.", "Formation energy: −0.412 eV per atom, from fcc Ag (space group Fm-3m), fcc Pd (space group Fm-3m, ferromagnetic in vdW-DF2, unlike the real metal) and O₂ molecules.", "Magnetism: no moments. No lower state came from starting with parallel spins.", "Band gap (vdW-DF2): none, as the valence and conduction bands overlap, by at least 0.06 eV. The density of states at the Fermi level, averaged over about 0.1 eV, is 0.05 per eV per atom."]}, "run_times": {"this_calculation": ["VASP, vdW-DF2 single point, 3 runs (5 atoms, light settings): from 39 s (64 k-points, spin-polarised) to 89 s (320 k-points, spin-polarised) on 16 vCPUs (AMD EPYC), summing to 3.2 min.", "The learned potential PET-OMat, finite-difference Hessian to precondition DFT's relaxation, 2 runs (5 atoms): 8 to 9 s each on 4 vCPUs (AMD EPYC).", "VASP, vdW-DF2 relaxation, 2 runs (5 atoms): 3.0 min (588 k-points, 3 steps) and 3.4 min (320 k-points, 5 steps) on 16 vCPUs (Intel Xeon).", "VASP, vdW-DF2 single point with band energies (5 atoms, 588 k-points, bands at 1,155 k-points): 3.6 min on 16 vCPUs (Intel Xeon).", "Together these used 3.5 vCPU-hours."]}}